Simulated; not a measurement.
{"formula": "NpCl4F", "space_group": "I4/m", "property": "magnetic ground state among collinear orders", "method": {"name": "r²SCAN+rVV10", "program": "dft", "known_error": "On compounds of Ce, Yb and the actinides in our tests, it told rightly whether a magnet has a net moment or is an antiferromagnet in 29 of 41, and gave moments to 30 of 43 that have no magnetic order."}, "notes": ["The moments are spins alone, and a site's is that within a sphere whose radius is about 0.4 of its atom's shortest bond.", "The values with spin–orbit coupling rest on a further run, with no atom moved and the spins started along c. All the others leave it out. A small change in an actinide's spin doesn't show that the coupling matters little.", "A partly filled 5f shell has several states in r²SCAN, and a calculation can end in one that is up to 0.1 eV per atom above the lowest, with another gap and another ranking of the magnetic orders.", "The moments on neptunium are the spins alone, without the orbital moment, which opposes the spin and is usually as large or larger. The real moments on neptunium, and their order, may be quite different, or they may vanish.", "r²SCAN puts the filled 5f levels of neptunium too high and the empty ones too low, so the real gap may be much wider than r²SCAN's, as it was by 1.5 to 2 eV in our tests of three dioxides."], "caution": "Some of these results are doubtful; see the notes after them.", "structure": {"cell": {"a": 8.526, "c": 4.471}, "sites": [["Np", "2a", 0, 0, 0], ["Cl", "8h", 0.077, 0.2784, 0], ["F", "2b", 0, 0, 0.5]], "relaxed_in": "r²SCAN+rVV10", "starting_structure": "a calculated one from the Alexandria database"}, "values": {"magnetic_order": "antiferromagnetic", "kind_of_order_is_decided_in_this_method": false, "net_moment_μB_per_formula_unit": 0.0, "site_moments_μB": {"Np": [2.05, -2.05], "Cl": [0.09, -0.09]}, "with_spin_orbit": {"sizes_of_spin_moments_μB": {"Np": 1.86}}, "without_it_on_the_same_k_points": {"sizes_of_spin_moments_μB": {"Np": 2.05}}, "list_of_orders_from_another_structure_or_filling": [{"order": "the ground state's order (spins opposed in all of the Np–Np pairs at 4.43 Å and half at 6.43 Å)", "energy_meV_per_magnetic_atom": -340}, {"order": "spins opposed in none of the Np–Np pairs at 4.43 Å and half at 6.43 Å", "energy_meV_per_magnetic_atom": -266}, {"order": "spins opposed in none of the Np–Np pairs at 4.43 Å and all at 6.43 Å", "energy_meV_per_magnetic_atom": -265}, {"order": "parallel spins", "energy_meV_per_magnetic_atom": 0}]}, "ground_state": {"method": "r²SCAN+rVV10", "program": "dft", "energy_above_hull_meV_per_atom": 45}, "notes_on_the_results": {"notes": ["By their coarse meshes of k-points, the list's energies can be several meV off.", "The magnetic order is undecided, since the lowest states are too close to rank with confidence. One of them has a net moment of 2.0 μB per formula unit, and the values are for another. Spins are opposed in all of the Np–Np pairs at 4.47 Å and in half at 6.43 Å. The spins form alternating (101) layers, 4.0 Å apart. The pairs that F bridges at over 140° are Np–F–Np at 4.47 Å (180°), all opposed.", "This is the lowest state found from 13 collinear starts. The list's distances and energies, per Np, are from rougher runs with fewer k-points, on the structure to which parallel spins first relaxed. With the two compared states relaxed and with the full k-points, this state lies 0.3 meV per Np below parallel spins. The gap depends on the order: in r²SCAN+rVV10 and on the same k-points, another state, with a net moment of 2.0 μB per formula unit, has a gap that is 0.17 eV narrower. The list leaves out the state without moments, which lies at +735. In the list, the state at 0 is a metal.", "Parallel spins gain 346 meV per Np on leaving the crystal's symmetry, under which the electrons share a degenerate level's orbitals equally. That comes from filling some of those orbitals rather than others, together with the distortion, and mostly from the filling if the atoms hardly move. The comparison of the orders allows for it.", "Spin–orbit coupling, which the search of orders leaves out, splits an f shell's levels by itself, so the real crystal may gain nothing by distorting.", "In its magnetic order, a distortion shifts atoms by up to 0.01 Å, which is averaged out in the structure that is given.", "The list is from before parallel spins gained 346 meV per Np, so its differences hold much of that gain, and aren't couplings of the spins."]}}